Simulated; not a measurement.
{"formula": "Co2PtSi4", "space_group": "R-3m", "property": "orbital make-up of the electronic states", "method": {"name": "r²SCAN, with Löwdin's projections of the states", "program": "our DFT code", "known_error": "In our tests on 61 crystals, our DFT code and VASP agreed within 0.05 eV on a centre and 1 point on a share nine times in ten, but another choice of orbitals often changes a share by 10 to 60% of itself, and typically moves a centre by 0.1 eV, or by 0.3 for an early metal's d and 0.7 for a metal's p."}, "notes": ["Our DFT code projects the states on free atoms' orbitals, made orthogonal by Löwdin's method, and our own script averages over energy, so counts and shares are approximate.", "A shell's centre is the mean energy of the middle 80% of its filled states, over all its element's atoms, and its marks are the means around their 10% and 90% points. Its count includes its share of the bonds, so a formally empty shell has one too.", "Energies are from the Fermi level, and states are counted down to −12 eV, or −17 for Si 3p. A shell may have gaps between its marks, so its centre is a mean and needn't be a level. Weight in a distant band can pull a mark far out, and the centre too.", "Densities of states are of both spins, and are converged to about 5%, except beside narrow peaks and in dips. Those at the Fermi level are averaged over about 0.1 eV, so beside a steep edge they take in its tail.", "The rest of the states lies in shells that aren't named, such as most elements' outer s, or in no orbital, as between the atoms. Most metals' empty p shells aren't projected on, so their neighbours' counts and shares take in part of that weight.", "These states are calculated without spin–orbit coupling, which would split Pt 5d.", "The remaining notes are on the crystal's structure and ground state.", "r²SCAN puts the magnetic metals Cr, Fe and Co too low in energy beside many of their compounds, so one that has been made can seem unstable, most of all where that element is among its competing phases."], "values": {"filled_shells": {"Co 3d": {"electrons_per_atom": 8.1, "centre_eV": -2.17, "lower_mark_eV": -4.7, "upper_mark_eV": -0.8}, "Pt 5d": {"electrons_per_atom": 8.9, "centre_eV": -4.18, "lower_mark_eV": -6.5, "upper_mark_eV": -1.9}, "Si 3p": {"electrons_per_atom": 2.7, "centre_eV": -4.47, "lower_mark_eV": -9.0, "upper_mark_eV": -1.1}}, "states_at_the_fermi_level_per_eV_per_atom": 0.42, "mean_states_per_eV_per_atom_in_ranges_from_the_fermi_level": {"−1.5 to 0 eV": 0.76, "−0.3 to 0 eV": 0.48, "0 to 0.3 eV": 0.37, "0 to 1.5 eV": 0.29}, "shares_at_the_fermi_level_percent": {"Co 3d": 44, "Si 3p": 35, "Pt 5d": 9, "the rest": 12}, "states_at_the_fermi_level_per_eV_per_atom_of_its_element": {"Co 3d": 0.65, "Pt 5d": 0.26, "Si 3p": 0.26}}, "structure": {"cell": {"a": 3.601, "c": 24.892}, "sites": [["Co", "6c", 0, 0, 0.1021], ["Pt", "3a", 0, 0, 0], ["Si", "6c", 0, 0, 0.1946], ["Si", "6c", 0, 0, 0.3916]], "relaxed_in": "r²SCAN", "starting_structure": "a calculated one from the Alexandria database"}, "ground_state": {"method": "r²SCAN", "program": "our DFT code", "energy_above_hull_meV_per_atom": 82, "magnetic_order": "none"}, "notes_on_the_results": {"notes": ["Within 1.5 eV of the Fermi level the density of states, per eV and atom and averaged over about 0.1 eV, is highest (1.94) at −1.45 eV. It stays above half of that from −1.88 to −1.12 eV, which reaches beyond those 1.5 eV. Within 1.5 eV of the Fermi level it is lowest (0.23) at +1.35 eV."]}, "run_times": {"this_property": ["Our DFT code, r²SCAN single point with density of states (7 atoms, 11×11×11 k-mesh, 21×21×21 k-mesh for the density of states): 50 s on 16 vCPUs (Intel Xeon)."]}}